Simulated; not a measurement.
{"step": "CH3O* → HCHO* + H*", "face": "D0₂₃-ZrAl₃(110)", "about": "Part of a network of reactions for the thermal atomic layer deposition of ZrAl3 on itself. The slab was cut from the crystal at rev-vdW-DF2's lattice (a = 4.007, c = 17.296 Å), and is 8.6 Å thick, with its lowest 57% of atoms held and Al outermost. In rev-vdW-DF2 it had the lowest surface energy of 26 endings of 5 low-index faces that aren't polar, each in its smallest cell, at chemical potentials midway between those of the film's equilibria with its two neighbouring solids. In rev-vdW-DF2's tests of this slab with Cl, CO and an adatom, a finer k-mesh than the energies' moved an energy of adsorption by up to 0.03 eV (1.9%), a wider cell (where the site was the same) by 0.01 eV (0.7%), and more held layers by 0.05 eV (3.6%), where the percentages are of those energies' mean size. The film is taken to be this form of the crystal, though it may grow in another, or be amorphous.", "method": "Plane-wave PAW DFT in our DFT code. rev-vdW-DF2 made the structures and vibrations, from starts that learned potentials proposed, and r²SCAN+rVV10, optB88-vdW and RPBE are single points on those structures. optB88-vdW is close kin to rev-vdW-DF2, so their agreement shows little, and RPBE has no dispersion, so it binds large fragments too weakly. A star marks what is adsorbed. Each fragment is alone in its cell on a clean face, where a film that grows is crowded and rough. Energies are electronic, with no zero-point energy unless they say so. The slab is Al66Zr18, with its lowest 48 atoms held, in a cell of 1.47 nm² by 25 Å, with a dipole correction. Its k-mesh is 2×2 shifted for structures and 3×3 shifted for energies, which are extrapolated from a Gaussian smearing of 0.2 eV. Each energy had a search for lower electronic states. rev-vdW-DF2's also tested for a magnet, and the other methods have spin only where it found one. Wavenumbers are with the slab held still, so by the reduced mass the stretch of a bond to one of its atoms is too low, by up to about half where that atom is much the lighter. Reactants and products are each at their lowest found, and apart, from runs that aren't among those timed here. Atoms count as bonded within 1.22 times the sum of their covalent radii plus 0.1 Å, and hollows of different stacking aren't told apart.", "search": "The learned potential PET-MAD began 18 scans and 40 guesses with the bonds half made, and refined the lowest, which it also tried at 24 other places. Another learned potential climbed from 32 copies of the lowest tops. DFT tried 4 of the lowest paths, and a lower one may exist. Moves between sites and conformers are taken to be faster than the step. One calculator jumped between all these structures, which is the likely cause of any warning on its trajectory's energy.", "known_errors": ["Against 15 barriers of small molecules on Ru, Rh, Ir and NiAl, derived from measurements (three are those of functionals that match molecular beams, one of them RPBE), the mean absolute error was 0.41 eV (46% of the mean size) in rev-vdW-DF2, 0.50 (55%) in r²SCAN+rVV10, 0.35 (39%) in optB88-vdW and 0.16 (18%) in RPBE. On average rev-vdW-DF2 put the 7 from the gas 0.56 eV (77%) too low, the 5 splittings on the surface 0.29 eV (31%) too low and the 3 recombinations 0.28 eV (22%) too high. In rev-vdW-DF2, 29 differences between them of over 0.2 eV (0.87 on average) were 58% off, and 86% had the right sign. So rev-vdW-DF2 missed our pass mark (0.2 eV and 25%, with differences under 50% off and 85% right in sign). RPBE met it. Trends between faces are barely tested. No measured case had a halogen, a precursor or a large ligand, or was on Mo or a silicide.", "A random 162 steps were searched again on PET-MAD alone, about three times as hard and from another seed. In rev-vdW-DF2 its top was over 0.1 eV lower (about 14% of a typical barrier) in 24, and that much higher in 11. Only 10 of the lower ones were converged saddles that lead to the products, and those were at most 0.5 eV lower.", "As a test of the program alone, VASP made r²SCAN+rVV10 single points on the same structures for 1099 steps of smaller fragments without spin. Its barriers differed from our DFT code's by a mean 0.004 eV (0.6% of their mean size), and by at most 0.03."], "outcome": "The top is a saddle that was converged on DFT's forces, with a negative curvature along its mode. DFT relaxations from its two sides gave the structures before and after it. Those could stop at 0.05 eV/Å, so either may be a shelf and no true minimum.", "top_above_the_reactants_eV": {"rev-vdW-DF2": 1.99, "r²SCAN+rVV10": 2.09, "optB88-vdW": 2.03, "RPBE": 2.1, "range": "0.11 eV, 5% of their mean size (0.10 eV without RPBE)"}, "reaction_energy_eV": {"rev-vdW-DF2": 0.87, "r²SCAN+rVV10": 0.98, "optB88-vdW": 0.82, "RPBE": 0.85, "range": "0.16 eV, 18% of their mean size (0.16 eV without RPBE)", "signs": "agree"}, "rates": {"about": "By transition-state theory, at kT/h over the highest in free energy of the top and the two sides, with no tunnelling, diffusion or count of equivalent paths. Where two fragments meet, a constant is per site, and is to be multiplied by both coverages. The adsorbate's atoms vibrate harmonically on a rigid slab, with imaginary modes and those under 50 cm⁻¹ raised to that, which understates the entropy of what is loosely bound.", "°C": [200, 300, 400], "forward": {"rev-vdW-DF2_zero_point_change_to_the_top_eV": -0.22, "rev-vdW-DF2_prefactor_over_the_top_at_300_°C_per_s": "2.0e+12", "log10_rate_constant_per_s": {"rev-vdW-DF2": [-6.6, -3.3, -0.9], "r²SCAN+rVV10": [-7.7, -4.2, -1.7], "optB88-vdW": [-7.1, -3.7, -1.2], "RPBE": [-7.8, -4.3, -1.8], "range": [1.2, 1.0, 0.9], "range_without_RPBE": [1.1, 0.9, 0.8]}}, "backward": {"rev-vdW-DF2_zero_point_change_to_the_top_eV": -0.04, "rev-vdW-DF2_prefactor_over_the_top_at_300_°C_per_s": "4.3e+12", "log10_rate_constant_per_s": {"rev-vdW-DF2": [1.1, 3.2, 4.6], "r²SCAN+rVV10": [1.2, 3.3, 4.7], "optB88-vdW": [0.2, 2.4, 4.0], "RPBE": [-0.2, 2.1, 3.7], "range": [1.4, 1.2, 1.0], "range_without_RPBE": [1.0, 0.9, 0.7]}}}, "in_rev-vdW-DF2": {"apart": {"CH3O*": "O to 2 Al", "HCHO*": "C to 1 Al; O to 1 Al", "H*": "H to 2 Al"}, "along_the_path": {"before": {"eV_against_the_top_on_the_structures_mesh": -1.96, "parting_C1–H2_Å": 1.1, "bonded": "O to 2 Al"}, "top": {"eV_against_the_top_on_the_structures_mesh": 0.0, "parting_C1–H2_Å": 1.74, "bonded": "C to 1 Al; H to 1 Al; O to 2 Al"}, "after": {"eV_against_the_top_on_the_structures_mesh": -0.93, "parting_C1–H2_Å": 2.71, "bonded": "C to 1 Al; H to 2 Al and 1 Zr; O to 2 Al"}}, "at_the_top": {"bonds_to_the_slab_Å": {"C1–Al(s)": [2.17], "H2–Al(s)": [1.76], "O5–Al(s)": [1.85, 1.94]}, "own_bonds_Å": {"C1–H3": 1.1, "C1–H4": 1.1, "C1–O5": 1.43}, "bader_charge_e": -1.72, "bader_charges_e": {"C1": 0.14, "H2": -0.48, "H3": 0.03, "H4": 0.04, "O5": -1.45}, "work_function_eV": {"clean": 4.21, "with_it": 4.06}, "largest_move_of_a_slab_atom_Å": 0.24, "wavenumbers_cm-1": "1071i 128 188 284 297 364 444 744 867 1045 1116 1323 1403 2951 3046", "structure_Å": "C1 0.00 0.00 1.86; H2 0.10 1.08 0.51; H3 -1.04 0.33 2.00; H4 0.61 0.03 2.77; O5 0.12 -1.26 1.19; Al(s) 1.31 -0.15 0.13; Al(s) -0.95 -2.20 0.01"}}, "run_times": ["a search for a fragment's poses with the learned potential PET-MAD (89 atoms): 153 s on 16 vCPUs (AMD EPYC).", "a search for a step's saddles with the learned potential PET-MAD (89 atoms): 1,046 s on 16 vCPUs (Intel Xeon).", "rev-vdW-DF2 search for a saddle and its ends in our DFT code, with the learned potential PET-MAD choosing the steps, 2 runs (89 atoms): 420 to 761 s each on 16 vCPUs (AMD EPYC, Intel Xeon).", "rev-vdW-DF2 relaxation of a slab in our DFT code (84 atoms): 34 s on 16 vCPUs (Intel Xeon).", "rev-vdW-DF2 single point on a slab in our DFT code, with a search for lower electronic states, 3 runs (84 to 89 atoms): 63 to 272 s each on 16 vCPUs (AMD EPYC, Intel Xeon).", "r²SCAN+rVV10 single point on a slab in our DFT code, with a search for lower electronic states, 2 runs (84 to 89 atoms): 99 to 144 s each on 16 vCPUs (AMD EPYC).", "optB88-vdW single point on a slab in our DFT code, with a search for lower electronic states, 2 runs (84 to 89 atoms): 55 to 56 s each on 16 vCPUs (AMD EPYC).", "RPBE single point on a slab in our DFT code, with a search for lower electronic states, 2 runs (84 to 89 atoms): 30 to 31 s each on 16 vCPUs (AMD EPYC).", "searches for saddles and their ends with a learned potential, and not DFT (89 atoms): 36 s on one shared H100.", "rev-vdW-DF2 force constants of an adsorbate by finite differences in our DFT code (89 atoms): 710 s on 16 vCPUs (Intel Xeon)."]}